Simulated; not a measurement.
{"formula": "Cs3SrPu2Br9", "space_group": "P-3m1", "property": "magnetic ground state among collinear orders", "method": {"name": "r²SCAN+U (U = 1 eV on Pu)", "program": "dft", "known_error": "Our tests don't give its error for the magnetic order of a compound of Np or Pu, and it can choose the wrong order, or give one to a crystal that really has none."}, "notes": ["The moments are spins alone, and a site's is that within a sphere whose radius is about 0.4 of its atom's shortest bond.", "The values with spin–orbit coupling rest on a further run, with no atom moved and the spins started along c. All the others leave it out. A small change in an actinide's spin doesn't show that the coupling matters little.", "In our tests, r²SCAN+U put plutonium's dihalides, Pu₂Cl₅ and Pu₂Br₅ 40 to 110 meV per atom below mixtures of the metal and the trihalide. That is doubtful, since a study of the phase diagram of Pu and PuCl₃ found no lower chloride (Los Alamos report LADC-5728).", "The moments on plutonium are the spins alone, without the orbital moment, which opposes the spin and is usually as large or larger. The real moments on plutonium, and their order, may be quite different, or they may vanish. With five 5f electrons plutonium's real moment is about 1 μB at most, and with six it is zero, so a larger spin here doesn't mean a larger real moment.", "The ground state's two gaps alone don't show whether spin–orbit coupling has inverted the bands.", "With spin–orbit coupling a gap in r²SCAN+U is usually too narrow, unless the bands are inverted, so it needn't be nearer the real one than the gap without."], "caution": "Some of these results are doubtful; see the notes after them.", "structure": {"cell": {"a": 8.437, "c": 10.28}, "sites": [["Cs", "1a", 0, 0, 0], ["Cs", "2d", "1/3", "2/3", 0.3279], ["Sr", "1b", 0, 0, 0.5], ["Pu", "2d", "1/3", "2/3", 0.8336], ["Br", "3e", 0.5, 0, 0], ["Br", "6i", 0.166, 0.834, 0.6687]], "relaxed_in": "r²SCAN+U (U = 1 eV on Pu)", "starting_structure": "a calculated one from the Alexandria database"}, "values": {"magnetic_order": "ferromagnetic", "kind_of_order_is_decided_in_this_method": false, "net_moment_μB_per_formula_unit": 12.0, "magnetisation_T": 0.22, "site_moments_μB": {"Pu": 5.55}, "with_spin_orbit": {"sizes_of_spin_moments_μB": {"Pu": 5.39}, "net_spin_moment_μB_per_formula_unit": 11.73}, "without_it_on_the_same_k_points": {"sizes_of_spin_moments_μB": {"Pu": 5.56}, "net_spin_moment_μB_per_formula_unit": 12.0}, "list_of_orders": [{"order": "parallel spins", "energy_meV_per_magnetic_atom": 0}, {"order": "spins opposed in none of the Pu–Pu pairs at 5.95 Å and all at 8.41 Å", "energy_meV_per_magnetic_atom": 0.3}, {"order": "spins opposed in 1/3 of the Pu–Pu pairs at 5.95 Å and 2/3 at 8.41 Å", "energy_meV_per_magnetic_atom": 3.5}, {"order": "spins opposed in 1/3 of the Pu–Pu pairs at 5.95 Å and 1/3 at 8.41 Å", "energy_meV_per_magnetic_atom": 3.5}, {"order": "spins opposed in all of the Pu–Pu pairs at 5.95 Å and none at 8.41 Å", "energy_meV_per_magnetic_atom": 9.4}]}, "ground_state": {"method": "r²SCAN+U", "program": "dft", "energy_above_hull_meV_per_atom": 11}, "notes_on_the_results": {"notes": ["By their coarse meshes of k-points, the list's energies can be several meV off.", "The lowest calculated mixture of competing phases rests on the fitted energy of Pu, with which that metal's compounds can be off by 1 eV for each of its atoms. Alloys and other metal-rich compounds of Pu are left out in r²SCAN+U, and one of them might lower the mixture.", "The magnetic order is undecided, since the lowest states are too close to rank with confidence. One of them has opposed spins and no net moment, and the values are for another. The pairs that Br bridges at over 140° are Pu–Br–Pu at 5.95 Å (180°).", "This is the lowest state found from eight collinear starts. The list's distances and energies, per Pu, are from rougher runs with fewer k-points, on the structure relaxed from parallel spins. With the full k-points, and relaxed only where that promised a gain, the best other state lies 0.3 meV per Pu higher. The gap depends on the order: in r²SCAN+U and on the same k-points, another state, with opposed spins and no net moment, has a gap that is 0.09 eV wider. The list leaves out further states, from +6.7 up.", "The electrons with a U may settle in several states, and this is the lowest that a search found in this cell."]}}